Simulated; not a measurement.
{"formula": "SnGeSe2", "space_group": "Pmn2_1", "property": "relaxed structure and formation energy", "method": {"name": "r²SCAN+rVV10", "program": "dft", "known_error": "On layered crystals in our tests, it missed measured formation enthalpies by 0.08 eV per atom and volumes by 1.9% on average. Its competing phases and elements may have used any of our builds. Put on one zero, their energies agreed within 0.13 meV per atom in nine of ten, but about one magnetic run in fifty ended in another state."}, "notes": ["A learned potential took the relaxation's first steps, and DFT finished it. No distortion of lower symmetry was looked for, except any that an order of spins or orbitals brings, so the crystal may be unstable against one.", "The values with spin–orbit coupling rest on a further run, with no atom moved. All the others leave it out.", "The hull is built from a list of measured and predicted phases of these elements, in the same method. Most of those were relaxed by a learned potential and then loosely by DFT, which in a few left the potential's cell as it was.", "A label such as Se1 counts that element's sites, in the structure's order.", "The formation energy is relative to grey Sn, diamond Ge and trigonal Se."], "caution": "Some of these results are doubtful; see the notes after them.", "values": {"formation_energy_eV_per_atom": -0.337, "energy_above_hull_meV_per_atom": 23, "cohesive_energy_eV_per_atom": 3.57, "band_gap_eV": 0.77, "gap_is_direct": false, "least_direct_gap_eV": 1.14, "density_g_per_cm3": 5.72, "volume_Å3_per_atom": 25.33, "magnetic_order": "none", "formation_energy_with_spin_orbit_eV_per_atom": -0.332, "band_gap_with_spin_orbit_eV": 0.72, "least_direct_gap_with_spin_orbit_eV": 1.13, "dimensions_of_bonding": 2, "is_polar": true, "nearest_neighbours_Å": {"Ge–Se": 2.56, "Sn–Se": 2.74}, "neighbours": {"Sn": "6 Se (3 at 2.74 to 2.76 and 3 at 3.38 to 3.48 Å) and 2 Ge at 3.49 Å [1 more Se at 4.01 Å]", "Ge": "3 Se (1 at 2.56 and 2 at 2.59 Å) and 2 Sn at 3.49 Å [GeSe₃, with angles of 93 and 99°]", "Se1": "3 Ge (1 at 2.56 and 2 at 2.59 Å) and 1 Sn at 3.48 Å", "Se2": "5 Sn (2 at 2.74, 1 at 2.76 and 2 at 3.38 Å)"}, "shortest_distances_of_other_pairs_Å": {"Sn–Sn": 3.96, "Ge–Ge": 3.96}, "lowest_mixture_of_other_formulas": [{"formula": "GeSe", "space_group": "R-3m", "share_of_atoms": 0.5, "formation_energy_eV_per_atom": -0.242, "structure_is_from": "Alexandria"}, {"formula": "SnSe", "space_group": "Pnma", "share_of_atoms": 0.5, "formation_energy_eV_per_atom": -0.478, "structure_is_from": "the Materials Project"}], "energy_above_that_mixture_meV_per_atom": 23}, "structure": {"cell": {"a": 3.957, "b": 11.177, "c": 4.582}, "sites": [["Sn", "2a", 0, 0.1385, 0], ["Ge", "2a", 0, 0.6231, 0.2657], ["Se", "2a", 0, 0.4015, 0.4047], ["Se", "2a", 0, 0.8943, 0.9075]], "relaxed_in": "r²SCAN+rVV10", "before_relaxation": {"source": "a calculated one from the Open Quantum Materials Database", "space_group": "Pmn2_1", "cell": {"a": 4.044, "b": 11.394, "c": 4.529}, "sites": [["Sn", "2a", 0, 0.1357, 0], ["Ge", "2a", 0, 0.6209, 0.2735], ["Se", "2a", 0, 0.4002, 0.4023], ["Se", "2a", 0, 0.8926, 0.9233]]}}, "notes_on_the_results": {"notes": ["Through its 6 Se, Sn shares edges with 8 Sn, and corners with 4 Sn (Sn–Se–Sn 163°) and 3 Ge. Through its 3 Se, Ge shares corners with 3 Sn and 6 Ge (Ge–Se–Ge 99 to 105°).", "The strongest bonds, judged by their lengths, form layers, and the shortest contact between those is Ge–Se at 3.45 Å.", "The GeSe in the mixture lies 29 meV per atom below a measured form, which is in space group Pnma (COD 1528768).", "Another structure of this formula, one from the Materials Project in space group Pmc2_1, lies 2 meV per atom below the crystal, which counts as a tie, and has nearly the same volume.", "No moments survive from a start with parallel spins.", "The band gap is indirect, from a point near k = (0, 0.5, 0.41) to a point near k = (0.35, 0, 0). The least direct gap lies at a point near k = (0, 0.39, 0.41). Here k is in the reciprocal axes of the conventional cell.", "At its size, the gap in r²SCAN+rVV10 is typically 20 to 40% too narrow, by our tests, and can be under half the real one."]}, "run_times": {"relaxation_and_ground_state": ["The learned potential PET-MAD, first guess at the structure, which DFT may not use (8 atoms): 13 s on 4 vCPUs (AMD EPYC).", "r²SCAN+rVV10 single point, 2 runs (8 atoms): 11 s (60 k-points) and 15 s (40 k-points, spin-polarised) on 4 vCPUs (AMD EPYC).", "r²SCAN+rVV10 relaxation (8 atoms, 40 k-points, 10 steps): 28 s on 4 vCPUs (AMD EPYC).", "r²SCAN+rVV10 relaxation (8 atoms, 192 k-points, 8 steps): 25 s on 16 vCPUs (AMD EPYC).", "r²SCAN+rVV10 single point with band energies (8 atoms, 120 k-points, bands at 130 k-points): 12 s on 16 vCPUs (AMD EPYC).", "r²SCAN+rVV10 single point with band energies, 3 runs (8 atoms, 120 k-points): from 14 s (bands at 6 k-points) to 26 s (bands at 36 k-points) on 4 vCPUs (AMD EPYC), summing to 62 s.", "r²SCAN+rVV10+SOC single point with band energies (8 atoms, 60 k-points, bands at 15 k-points): 13 s on 16 vCPUs (AMD EPYC).", "Together these used 22 vCPU-minutes."]}}